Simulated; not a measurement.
{"material": "amorphous Hf₀.₅Mg₀.₅O₁.₂₉N₀.₁₄ on GaN", "family": "amorphous insulators on GaN and silicon carbide", "design": {"channel": "GaN", "host": "Mg", "guest": "Hf", "share": 0.5, "nitrogen": 0.1}, "what": "band alignment of amorphous Hf₀.₅Mg₀.₅O₁.₂₉N₀.₁₄ on GaN(0001)", "method": "The line-up is the mean of 10 stacks in r²SCAN, and the insulator's edges are the median of 6 vibrating cells in dielectric-dependent PBE0. All were quenched with the learned potential PET-MAD. The channel's edges are HSE06's, with spin–orbit coupling. The code is our DFT code, but for the channel's lattice and spin–orbit shift and the permittivity, which are VASP's. The interfaces are abrupt, with no interlayer. A stack has a gap if r²SCAN gives it over 0.3 eV at its one k-point. The others are averaged in, and the barriers are unsound if they are the majority. The optical permittivity is from r²SCAN in VASP.", "check_against_measurements": {"summary": "Barriers for holes were compared with 18 photoemission values from three groups, mostly of simple oxides on GaN. A change of insulator within one group's values was 0.63 eV off, against 1.03 eV for predicting no change, but among the metal oxides alone it was hardly better than predicting no change. Barriers for electrons failed the same check (1.6 eV off, no better than no change), and oxynitrides, the interface's own dipole and the other properties are unchecked.", "properties": {"barrier for holes": {"bar": "missed, with an error in a change of 0.63 eV, where 0.5 was allowed and predicting no change gives 1.03", "least_change_taken_as_resolved": "0.65 eV"}}, "failed": {"barrier for electrons": "an error in a change of 1.63 eV, against a bar of 0.50 and 1.60 for predicting no change"}}, "known_limit": "Against 12 measured cases on GaN and SiC, ten of this method's conduction edges were within about 0.8 eV, as often high as low. MgO's was about 3 eV too low, and that of an oxide of Al and Ti 1.5 eV too high. So a change in the barrier for electrons between insulators was no better than predicting none.", "caveats": ["By our own rule, a cell is partly crystallised if its cations' strongest Bragg peak is over half a perfect crystal's. Glassy ones have 0.15 to 0.4 of it, and some lie between.", "The hybrid's gaps of these glasses can miss those of real films by about 2 eV either way. Silica's is 9.9 eV against a measured 8.9 (Afanas'ev and Stesmans, 2000), and MgO's barriers on GaN are 2.3 eV for holes and 0.1 for electrons, against a measured 1.2 and 2.8 (Supardan and colleagues, 2019)."], "why_null": "On GaN, this method put the conduction edge about 3 eV too low for MgO, and 1.5 eV too high for an oxide of Al and Ti, so it gives no barrier for electrons for insulators like those.", "against_photoemission": "This very pair wasn't compared. In the check's HfO₂ on GaN, the barrier for holes is 0.31 eV above the median of 2 series of measurements (whose values span 1.3 eV). In the check's MgO on GaN, the insulator's conduction edge over the channel's valence edge is 2.91 eV below one group's measured value, and the barrier for holes is 1.12 eV above one group's measured value. Nitrogen moves the valence edge, and this design may miss by another amount.", "percent_of_stacks_with_a_gap": 100.0, "channel_gap_ev": 3.154, "values": {"electron_barrier_ev": null, "hole_barrier_ev": 0.647, "insulator_gap_ev": 5.29, "density_g_cm3": 6.862, "optical_permittivity": 3.842}, "standard_errors_of_sampling": {"electron_barrier_ev": null, "hole_barrier_ev": 0.089, "insulator_gap_ev": 0.055, "density_g_cm3": 0.076, "optical_permittivity": 0.041}, "partly_crystallised_but_counted_with_the_rest": {"stacks": "2 of 10", "cells_of_the_glass": "0 of 6"}, "definitions": "The barrier for holes is the channel's valence edge less the insulator's, and that for electrons is the insulator's conduction edge less the channel's. By our own rule, the glass's valence edge passes over one filled level for every 20 anions, which in oxides usually puts it 0.2 to 0.7 eV under the highest, and with nitrogen can put it further. Its conduction edge passes over up to as many empty levels that are spread over fewer than ten atoms.", "run_times": ["r²SCAN and HSE06 on the channel's crystal in our DFT code (4 atoms): 11 s on 16 vCPUs (Intel Xeon).", "melt, quench and vibrations of the glass with PET-MAD, 6 runs (112 atoms): 1,973 to 2,738 s each on 4 vCPUs (AMD EPYC).", "r²SCAN relaxation of the glass in our DFT code, 6 runs (112 atoms): 167 to 360 s each on 16 vCPUs (AMD EPYC, Intel Xeon).", "levels of the glass in our DFT code, once with HSE06 and twice with dielectric-dependent PBE0, 6 runs (112 atoms): 385 to 897 s each on 16 vCPUs (AMD EPYC, Intel Xeon).", "melt and quench of the insulator on the channel with PET-MAD, 10 runs (293 atoms): 694 to 1,931 s each on 16 vCPUs (AMD EPYC, Intel Xeon).", "r²SCAN relaxation of the stack in our DFT code, 10 runs (383 atoms): 465 to 1,426 s each on 16 vCPUs (Intel Xeon)."]}